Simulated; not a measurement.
{"fragment": "cyclo[CCHCHCHCH]", "formula": "C5H4", "covered_by": "O*, 10 in the cell, or 9.9 a nm²", "face": "Rh(111)", "about": "Part of a network of reactions for the thermal atomic layer deposition of Rh on itself. The slab was cut from the crystal at rev-vdW-DF2's lattice (a = 3.811 Å), and is 6.6 Å thick, with its lowest 50% of atoms held. In rev-vdW-DF2's tests of this slab with Cl, CO and an adatom, a finer k-mesh than the energies' moved an energy of adsorption by up to 0.01 eV (0.6%), a wider cell (where the site was the same) by 0.04 eV (2.1%), and more held layers by 0.06 eV (3.0%), where the percentages are of those energies' mean size. The clean slab has no moment in rev-vdW-DF2, but r²SCAN+rVV10 has a magnetic state that is 3 meV an atom lower, which isn't used.", "method": "Plane-wave PAW DFT in our DFT code. rev-vdW-DF2 made the structures and vibrations, from starts that learned potentials proposed, and r²SCAN+rVV10, optB88-vdW and RPBE are single points on those structures. optB88-vdW is close kin to rev-vdW-DF2, so their agreement shows little. RPBE has no dispersion, so it binds large fragments too weakly, to the slab and to each other. A star marks what is adsorbed. Energies are electronic, with no zero-point energy unless they say so. PET-MAD ran with D3 dispersion. The slab is Rh64, with its lowest 32 atoms held, in a cell of 1.01 nm² by 22.5 Å, with a dipole correction. Its k-mesh is 2×2 shifted for structures and 3×3 shifted for energies, which are extrapolated from a Gaussian smearing of 0.2 eV. Each energy had a search for lower electronic states. rev-vdW-DF2's also tested for a magnet, and the other methods have spin only where it found one. In a bond or a structure the slab's atoms are marked (s) and the layer's (l), and z is from the slab's highest atom under the layer alone. Atoms count as bonded within 1.22 times the sum of their covalent radii plus 0.1 Å, and hollows of different stacking aren't told apart. Wavenumbers are with the slab held still, so by the reduced mass the stretch of a bond to one of its atoms is too low, by up to about half where that atom is much the lighter. The layer is held still too, so the stretch of a heavy atom's bond to one of its light atoms can be several times too low. The layer's copies are spectators, and whatever the equation names is added to them. Every structure has that same count, which stay whole on the slab but are arranged anew, and its energy is taken against the layer alone, as its own search arranged it, which needn't be the lowest way. What is added can squeeze the spectators into the rest of a small cell, which can cost more than on a wide face at this coverage. Only a metal atom that is added, bare or in a complex, may bond to spectators, and not if one of its ligands is their like. Any other bond to one counts as another species, and so as another step. Whether such a layer would form, or last at a process's temperature, isn't tested here.", "the_layer_alone_in_rev-vdW-DF2": {"copies_by_their_bonds": {"O to 3 Rh": 10}}, "known_errors": ["Against 9 binding energies of H, O and small molecules on Ru, Rh and Ir, derived from measurements, the mean absolute error was 0.33 eV (29% of the mean size) in rev-vdW-DF2, 0.49 (43%) in r²SCAN+rVV10, 0.33 (29%) in optB88-vdW and 0.29 (25%) in RPBE. In rev-vdW-DF2, all of them were too strong. RPBE's error is mostly that of NH₃ and two alkanes, which it binds too weakly or not at all. In rev-vdW-DF2, 7 differences between them of over 0.2 eV (0.61 on average) were 25% off, and 100% had the right sign. So rev-vdW-DF2 missed our pass mark (0.2 eV and 25%, with differences under 50% off and 85% right in sign). Trends between faces are barely tested. No measured case had a halogen, a precursor or a large ligand, or was on Mo or a compound.", "That check is of clean faces. Among spectators only two values were checked, water's binding among O on Ru and CO's barrier to burning among O on Rh (with 0.44 of a layer, against the measured 0.5), and the mean absolute error was 0.18 eV (20% of the mean size) in rev-vdW-DF2, 0.33 (37%) in r²SCAN+rVV10, 0.18 (21%) in optB88-vdW and 0.27 (30%) in RPBE. These are too few for a pass.", "A lower arrangement may exist. A fragment that is no step's reactant has seldom had such a start.", "Of 161 random states and tops on covered faces, a search twice as long from another seed found one lower by over 0.1 eV for 29 (18%), by 1.12 eV at most, and only a higher one for 25. It found one for 1 of the 2 that had none.", "In 14 random cases with no spin in the narrower cells, VASP's r²SCAN+rVV10 gave the saddles' heights over their two ends within 0.008 eV of this program's on average (1.0% of their mean size), and 0.04 eV at worst."], "search": "The learned potential PET-MAD relaxed 56 starts, and then 32 changes to the lowest. Some were set aside, as it bonded to a spectator (3 starts); a spectator rose out of contact with the slab (1 start). Another learned potential relaxed the lowest again. DFT relaxed 4 of the proposed structures.", "reaction": "5 CH4(g) → cyclo[CCHCHCHCH]* + 8 H2(g)", "its_energy_eV": {"covered": {"rev-vdW-DF2": 6.2, "r²SCAN+rVV10": 6.71, "optB88-vdW": 6.24, "RPBE": 8.28, "range": "2.08 eV, 30% of their mean size (0.51 eV without RPBE)", "signs": "agree"}, "clean": {"rev-vdW-DF2": 4.81, "r²SCAN+rVV10": 5.31, "optB88-vdW": 4.9, "RPBE": 6.66}}, "rise_from_the_clean_face_eV": {"rev-vdW-DF2": 1.39, "r²SCAN+rVV10": 1.41, "optB88-vdW": 1.34, "RPBE": 1.62, "range": "0.28 eV, 19% of their mean size (0.07 eV without RPBE)", "signs": "agree"}, "in_rev-vdW-DF2": {"bonded": "C to 3 Rh; C to 1 Rh (×4)", "bonded_on_the_clean_face": "C to 3 Rh; C to 1 Rh (×4)", "bonds_to_the_slab_Å": {"C1–Rh(s)": [2.0, 2.35, 2.35], "C2–Rh(s)": [2.11], "C4–Rh(s)": [2.32], "C6–Rh(s)": [2.32], "C8–Rh(s)": [2.11]}, "own_bonds_Å": {"C1–C2": 1.46, "C2–H3": 1.09, "C2–C4": 1.47, "C4–H5": 1.09, "C4–C6": 1.42, "C6–H7": 1.09, "C1–C8": 1.46, "C6–C8": 1.47, "C8–H9": 1.09}, "bader_charge_e": -0.02, "bader_charges_e": {"C1": -0.16, "C2": -0.1, "H3": 0.12, "C4": -0.07, "H5": 0.12, "C6": -0.07, "H7": 0.12, "C8": -0.1, "H9": 0.12}, "work_function_eV": {"the_layer_alone": 6.58, "with_it": 5.61}, "wavenumbers_cm-1": "126 206 214 287 337 405 593 618 766 787 789 817 840 913 954 957 1017 1053 1124 1241 1242 1305 1375 3072 3075 3106 3117", "to_the_nearest_spectators_Å": ["H5–O(l) 2.36", "H7–O(l) 2.36", "H9–O(l) 2.45"], "structure_Å": "C1 0.00 0.00 1.55; C2 -1.19 0.80 1.83; H3 -2.12 0.40 2.22; C4 -0.71 2.17 2.09; H5 -1.34 2.96 2.50; C6 0.70 2.17 2.09; H7 1.32 2.96 2.51; C8 1.18 0.80 1.83; H9 2.12 0.41 2.23; Rh(s) 1.34 0.65 -0.27; Rh(s) 0.00 -1.61 0.36; Rh(s) -1.33 0.65 -0.27; Rh(s) 0.00 2.86 -0.01; O(l) -2.56 4.43 1.13; O(l) 2.55 4.44 1.13; O(l) 3.92 -0.88 1.18"}, "run_times": ["a search for a fragment's layers with the learned potential PET-MAD (84 atoms): 712 s on 16 vCPUs (AMD EPYC).", "anneals by molecular dynamics, and relaxations with a learned potential, and not DFT (74 atoms): 93 s on one shared H100.", "relaxations with a learned potential, and not DFT, 2 runs (74 to 83 atoms): 1 to 2 s each on one shared H100.", "rev-vdW-DF2 relaxation of a slab in our DFT code, 9 runs (74 to 83 atoms): 32 to 142 s each on 16 vCPUs (AMD EPYC, Intel Xeon).", "rev-vdW-DF2 single point on a slab in our DFT code, with a search for lower electronic states, 3 runs (74 to 83 atoms): 22 to 288 s each on 16 vCPUs (AMD EPYC).", "a search for a fragment's poses with the learned potential PET-MAD (73 atoms): 491 s on 16 vCPUs (AMD EPYC).", "a search for a fragment's poses among spectators with the learned potential PET-MAD (83 atoms): 602 s on 16 vCPUs (Intel Xeon).", "r²SCAN+rVV10 single point on a slab in our DFT code, with a search for lower electronic states, 2 runs (74 to 83 atoms): 106 to 582 s each on 16 vCPUs (AMD EPYC, Intel Xeon).", "optB88-vdW single point on a slab in our DFT code, with a search for lower electronic states, 2 runs (74 to 83 atoms): 52 to 67 s each on 16 vCPUs (AMD EPYC).", "RPBE single point on a slab in our DFT code, with a search for lower electronic states, 2 runs (74 to 83 atoms): 33 to 106 s each on 16 vCPUs (AMD EPYC, Intel Xeon).", "rev-vdW-DF2 force constants of an adsorbate by finite differences in our DFT code, 2 runs (83 atoms): 341 to 392 s each on 16 vCPUs (AMD EPYC)."]}